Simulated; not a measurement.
{"formula": "NaCeMo2O8", "space_group": "I-4", "property": "relaxed structure and formation energy", "method": {"name": "r²SCAN+U (U = 1 eV on Ce and 2.7 eV on Mo)", "program": "dft", "known_error": "On oxides and halides of Ce and uranium in our tests, it missed measured formation enthalpies by 0.04 eV per atom on average."}, "notes": ["A learned potential took the relaxation's first steps, and DFT finished it. No distortion of lower symmetry was looked for, except any that an order of spins or orbitals brings, so the crystal may be unstable against one.", "The hull is built from a list of measured and predicted phases of these elements, in the same method. Most of those were relaxed by a learned potential and then loosely by DFT, which in a few left the potential's cell as it was.", "The energies of the metals with a U, and of O₂, F₂ and Cl₂, each have a shift that is fitted to measured formation enthalpies.", "A label such as Mo1 counts that element's sites, in the structure's order.", "The formation energy is relative to bcc Na, Ce's fitted energy, Mo's fitted energy and O₂'s fitted energy.", "Our list of phases has no other structure of this formula, so none was compared.", "The relaxed crystal is itself among the listed phases, one from the Materials Project.", "The electrons with a U may settle in several states, and this is the lowest that a search found in this cell. The moment on Ce is the spin alone, without the orbital moment, which opposes the spin and is usually larger.", "In our tests on UO₂, CeO₂ and CeF₃, the gap in r²SCAN+U was about 1 to 3 eV too narrow (against the measured gaps in Chen and Kaltsoyannis, J. Phys. Chem. C 126, 11426, 2022; Lukens et al., Chemical Science, 2023; and Itoh et al., Journal of Luminescence, 2009).", "r²SCAN+U can choose the wrong magnetic order, or give one to a crystal that really has none."], "caution": "Some of these results are doubtful; see the notes after them.", "structure": {"cell": {"a": 5.317, "c": 11.545}, "sites": [["Na", "2a", 0, 0, 0], ["Ce", "2c", 0, 0.5, 0.25], ["Mo", "2b", 0, 0, 0.5], ["Mo", "2d", 0, 0.5, 0.75], ["O", "8g", 0.1437, 0.2362, 0.4137], ["O", "8g", 0.1501, 0.7397, 0.832]], "relaxed_in": "r²SCAN+U (U = 1 eV on Ce and 2.7 eV on Mo)", "before_relaxation": {"source": "a calculated one from the Materials Project", "space_group": "I-4", "cell": {"a": 5.389, "c": 11.623}, "sites": [["Na", "2a", 0, 0, 0], ["Ce", "2c", 0, 0.5, 0.25], ["Mo", "2b", 0, 0, 0.5], ["Mo", "2d", 0, 0.5, 0.75], ["O", "8g", 0.1387, 0.2399, 0.4114], ["O", "8g", 0.1512, 0.7401, 0.8327]]}}, "values": {"formation_energy_eV_per_atom": -2.529, "energy_above_hull_meV_per_atom": 0, "band_gap_eV": 1.3, "gap_is_direct": true, "least_direct_gap_eV": 1.3, "density_g_per_cm3": 4.91, "volume_Å3_per_atom": 13.6, "magnetic_order": "ferromagnetic", "kind_of_order_is_decided_in_this_method": false, "net_moment_μB_per_formula_unit": 1.0, "dimensions_of_bonding": 3, "is_polar": false, "nearest_neighbours_Å": {"Mo–O": 1.78, "Ce–O": 2.47, "Na–O": 2.51}, "neighbours": {"Na": "8 O (4 at 2.51 and 4 at 2.56 Å) [NaO₈ triangular dodecahedron]", "Ce": "8 O (4 at 2.47 and 4 at 2.50 Å) [CeO₈ triangular dodecahedron]", "Mo1": "4 O at 1.78 Å [MoO₄ tetrahedron]", "Mo2": "4 O at 1.78 Å [MoO₄ tetrahedron, angles 106 to 116°]", "O1": "1 Mo at 1.78 Å, 1 Ce at 2.47 Å and 1 Na at 2.56 Å", "O2": "1 Mo at 1.78 Å, 1 Ce at 2.50 Å and 1 Na at 2.51 Å"}, "shortest_distances_of_other_pairs_Å": {"Na–Mo": 3.76, "Ce–Mo": 3.76, "Na–Ce": 3.92, "Mo–Mo": 3.92}, "lowest_mixture_of_other_formulas": [{"formula": "Ce2Mo3O12", "space_group": "C2/c", "share_of_atoms": 0.708, "formation_energy_eV_per_atom": -2.624, "structure_is_from": "the Materials Project"}, {"formula": "Na2MoO4", "space_group": "Fd-3m", "share_of_atoms": 0.292, "formation_energy_eV_per_atom": -2.158, "structure_is_from": "the Materials Project"}], "energy_above_that_mixture_meV_per_atom": -41}, "notes_on_the_results": {"notes": ["The lowest orders that were compared lie within 1 meV per magnetic atom of each other, so in this method the crystal would order only below about 10 K, if at all, unless other pairs of spins couple more strongly.", "Through its 8 O, Na shares edges with 4 Ce, and corners with 8 Mo. Through its 8 O, Ce shares edges with 4 Na, and corners with 8 Mo. Through its 4 O, each Mo shares corners with 4 Na and 4 Ce.", "The magnetic order is undecided, since the lowest states are too close to rank with confidence.", "Occupations of the f and d shells' natural orbitals, out of 1 for each spin, with U = 1 eV on Ce and 2.7 eV on Mo: Ce, majority 0.99, 0.02 × 3, 0.01 × 3 and minority 0.02, 0.01 × 6; Mo1, 0.40 × 3, 0.39, 0.38 in both spins; Mo2, 0.41, 0.40 × 3, 0.38 in both spins.", "The band gap is direct, at a point near k = (0, 0, 0.75). Both edges of the gap belong to the majority spin. The valence bands are as high at a point near k = (0, 0, 0.5), to within 0.01 eV. The conduction bands are as low at the zone-boundary point k = (0, 0, 1), to within 0.01 eV. Here k is in the reciprocal axes of the conventional cell."]}, "run_times": {"relaxation_and_ground_state": ["r²SCAN+U single point, 14 runs: from 8 s (12 atoms, 32 k-points, spin-polarised, light settings) to 11 min (24 atoms, 128 k-points, spin-polarised) on 4 vCPUs, summing to 19 min.", "r²SCAN+U single point (24 atoms, 36 k-points, spin-polarised, light settings): 31 s on 16 vCPUs (Intel Xeon).", "r²SCAN+U search for the lowest filling of the orbitals, 2 runs (12 atoms, 16 k-points, spin-polarised, light settings): 9 to 13 s each on 4 vCPUs.", "r²SCAN+U relaxation (12 atoms, 128 k-points, spin-polarised, 7 steps): 4.3 min on 4 vCPUs (Intel Xeon).", "r²SCAN+U single point with band energies, 2 runs (12 atoms, 256 k-points, spin-polarised): 76 s (bands at 10 k-points) and 3.8 min (bands at 81 k-points) on 4 vCPUs (Intel Xeon).", "Together these used 2.1 vCPU-hours."]}}